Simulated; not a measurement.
{"material": "amorphous SiO₂/largely crystalline HfO₂ with an oxide layer of 50% Pm and 50% Sm, at 10.9×10¹⁴ cations/cm²", "family": "thinner and thicker dipole layers between amorphous silica and largely crystalline hafnia", "design": {"dopant": "Pm", "codopant": "Sm", "share": 50, "cations": 12}, "added_cations_1e14_per_cm2": {"Pm": 5.44, "Sm": 5.44}, "method": "Learned potentials made this structure. NEP89 quenched the two films, and PET-MAD relaxed them, and then, with every mass set to 25 u, melted the middle of the stack at 5000 K, held it at 3200 K for 4.5 ps, cooled it to 1400 K in 9 ps and then to 100 K, and relaxed it. r²SCAN in our DFT code at 500 eV (PAW, Γ point, dipole correction) then relaxed it for up to 12 steps, towards 0.12 eV/Å. Atoms tagged 0 stayed where the potentials put them, and those tagged 2 moved as one body. The undoped stacks' and crystalline oxides' values were calculated beforehand in our DFT code, with the same PAW files. A threshold shift is the vacuum step of a blank, which is the same stack with a layer of HfO₂, less this stack's. The learned potential is poor for open 4f shells, so it melted La in place of Pm, and only the DFT relaxation tells the two apart. There Pm is trivalent, with its 4f electrons held in the core, so their levels are left out of the gap. The learned potential is poor for open 4f shells, so it melted Y in place of Sm, and only the DFT relaxation tells the two apart. There Sm is trivalent, with its 4f electrons held in the core, so their levels are left out of the gap. The blank's layer has as many cations as this one. What HSE06 adds to the blank is taken from a blank with eight. No cell was tested for whether bonds still join the silica to the hafnia.", "check_against_measurements": "At this dose the method failed its check. With La, Al and Y, mean shifts from the blank were 0.37 V off, where predicting no shift gives 0.29, though the three came out in the measured order. From the stack with no layer, which wasn't the check's zero, they were 0.20 V off. The measured values were interpolated or scaled from other doses, and the other elements and quantities are unchecked at this one. No measured shift was compared for Pm. No measured shift was compared for Sm.", "limits": "There is no silicon channel, gate metal or fixed charge, and the layer was put at the interface by hand. The potentials have no explicit long-range electrostatics. PET-MAD's energies favour large dipoles more than r²SCAN's do, so it probably exaggerates differences between layers. The slab's free faces can set its gap. The melt's height is fixed by an assumed volume for each oxide, which the added thickness mostly repeats.", "note": "This is one small glass. Its step scatters from glass to glass by 0.6 to 1.2 V, depending on the layer, so only the mean of many is a prediction. A state's shares are as our DFT code divides it among the atoms, and another division would give other shares.", "caution": "Some of these results are doubtful; see the notes after them.", "zero_of_the_shifts": "The blank only adds HfO₂ to HfO₂, which should shift nothing, yet its vacuum step lies 0.41 ± 0.05 V from that of the stack with no layer, for an unknown cause. So the zero of these shifts is unsure by about that much, and those from the blank were mostly more negative than the measured ones.", "threshold_shift_of_all_cells_V": {"mean": -0.766, "standard_error": 0.071, "cells": 128, "mean_from_the_stack_with_no_layer": -0.356}, "r2SCAN": {"vacuum_step_hafnia_less_silica_eV": -2.102, "slab_gap_eV": 3.284, "highest_filled_state_shares": {"O": 0.95, "Si": 0.03, "Hf": 0.0, "Pm": 0.0, "Sm": 0.02}, "lowest_empty_state_shares": {"O": 0.4, "Si": 0.0, "Hf": 0.6, "Pm": 0.0, "Sm": 0.0}, "threshold_shift_V": 0.538, "largest_force_left_eV_per_angstrom": 0.202, "dopants": {"Pm": {"effective_coordination_number": 5.63, "oxygen_bond_angstrom": 2.383, "share_of_its_oxygens_on_Si": 0.65, "share_of_its_oxygens_on_Hf": 0.27}, "Sm": {"effective_coordination_number": 5.54, "oxygen_bond_angstrom": 2.338, "share_of_its_oxygens_on_Si": 0.71, "share_of_its_oxygens_on_Hf": 0.25}}, "Si_O_Si_bridges": 36, "oxygens_on_one_Si": 24, "O_O_bonds": 0}, "structure_from_the_learned_potentials": {"cell_angstrom": [10.5, 10.5, 31.0], "elements": "O O O O O O Si O O O O O Si Si O O Si O O Si O O Si Si O O O Si O Si Si O O O O O Si O O O Si O O Si Si Si O Si Si Si Si Si O O Si Si O O O O O Si O O Si O O O O O O O Hf O Hf Hf O Hf Hf Hf O Hf O O O O O O O Hf Hf O Hf Hf O O O O Hf O O O Hf O O O O Hf O O O O O Hf O O O Hf Hf Hf O Hf O O O Hf Hf O O O O O O O O O O Hf Hf O O O Hf O Pm Pm Sm O O Pm O Sm O O Pm O Sm O O Pm O O Sm O O Sm O Sm O Pm O O O O", "tags": "110111010000111101000011111101010110011010100010111110011111100110000001211121212222122121212111212211212112111221112111122221221122122221211122111111111111111111111111111111", "positions_angstrom": [[7.622, 4.594, 11.013], [7.331, 10.212, 16.695], [5.738, 10.232, 6.379], [6.28, 8.577, 13.344], [5.812, 5.959, 15.808], [4.35, 1.005, 10.859], [6.43, 6.566, 7.608], [1.552, 9.144, 16.469], [1.25, 0.537, 7.492], [0.655, 1.933, 5.372], [3.642, 8.702, 6.818], [6.142, 5.999, 9.129], [3.531, 4.929, 12.007], [5.162, 6.93, 10.113], [10.05, 1.364, 9.173], [5.002, 9.762, 15.61], [0.728, 7.141, 8.008], [4.378, 3.592, 11.567], [9.621, 7.134, 5.462], [8.644, 1.46, 8.347], [10.139, 5.967, 7.766], [3.02, 0.403, 5.699], [5.173, 6.668, 17.107], [8.909, 2.77, 15.325], [7.884, 9.918, 12.066], [9.211, 2.604, 11.632], [0.094, 9.7, 10.722], [0.494, 8.05, 15.893], [0.461, 9.756, 5.267], [7.094, 8.497, 11.908], [0.999, 1.764, 8.529], [1.994, 4.809, 11.687], [2.16, 6.698, 7.356], [1.043, 7.478, 9.54], [6.614, 2.208, 11.695], [4.944, 6.432, 6.893], [1.363, 0.512, 5.876], [7.78, 2.457, 9.33], [0.681, 9.944, 13.702], [7.773, 0.113, 8.121], [3.312, 0.524, 9.697], [8.379, 9.39, 5.95], [4.77, 1.76, 13.427], [7.14, 9.61, 7.007], [4.124, 10.233, 6.757], [3.674, 7.267, 7.528], [3.75, 5.147, 13.629], [10.28, 2.947, 6.357], [1.311, 8.715, 10.542], [1.562, 8.62, 13.424], [5.845, 9.72, 16.982], [7.835, 3.004, 10.876], [8.932, 1.308, 14.602], [0.056, 8.493, 7.413], [9.87, 8.713, 5.96], [4.991, 2.137, 11.827], [1.107, 7.458, 14.498], [2.632, 9.629, 10.131], [4.397, 6.183, 11.344], [10.232, 3.629, 14.958], [6.497, 5.506, 13.211], [9.252, 5.818, 6.41], [8.962, 2.128, 6.895], [5.93, 8.235, 10.746], [7.841, 5.623, 12.314], [9.746, 4.379, 5.766], [3.961, 7.389, 9.123], [6.796, 8.162, 7.671], [7.65, 5.815, 6.815], [4.055, 0.388, 8.25], [0.745, 3.134, 7.672], [2.202, 1.74, 9.586], [5.229, 6.591, 24.203], [8.504, 5.515, 18.144], [3.555, 3.067, 21.652], [8.722, 5.505, 20.269], [5.228, 2.707, 25.676], [7.011, 8.256, 21.581], [3.478, 4.003, 25.306], [1.832, 0.527, 20.355], [1.729, 2.708, 25.679], [6.98, 9.254, 25.304], [10.479, 0.225, 23.918], [6.978, 2.754, 23.722], [9.525, 9.935, 18.714], [5.231, 7.96, 25.674], [5.228, 10.4, 25.728], [6.962, 9.598, 19.967], [3.476, 2.753, 23.722], [1.787, 5.431, 20.074], [3.478, 9.254, 25.304], [8.676, 1.577, 22.038], [6.976, 4.004, 25.306], [10.458, 2.989, 21.578], [3.728, 7.255, 16.734], [8.711, 4.1, 21.782], [3.478, 0.226, 23.914], [5.246, 9.35, 21.795], [8.726, 6.59, 24.204], [10.482, 8.004, 23.718], [1.87, 0.437, 18.373], [10.396, 4.308, 19.907], [10.479, 9.251, 25.305], [1.715, 4.118, 21.654], [3.48, 5.476, 23.917], [10.477, 1.488, 20.185], [5.265, 1.578, 22.013], [1.728, 6.59, 24.202], [1.805, 1.662, 22.075], [1.96, 4.572, 18.24], [1.435, 9.348, 21.403], [8.729, 7.959, 25.675], [8.728, 10.4, 25.733], [6.992, 2.934, 21.593], [3.288, 7.044, 19.874], [6.946, 4.274, 19.934], [10.479, 2.751, 23.724], [8.642, 0.364, 20.252], [10.473, 7.987, 21.64], [3.415, 8.189, 21.557], [2.023, 1.728, 15.939], [5.23, 1.34, 24.204], [3.48, 8.003, 23.72], [1.728, 5.149, 25.729], [5.228, 5.15, 25.731], [5.316, 5.574, 20.366], [1.728, 1.34, 24.206], [8.73, 2.709, 25.679], [5.337, 4.14, 21.896], [5.14, 6.87, 21.967], [8.725, 5.15, 25.732], [6.977, 5.476, 23.917], [1.751, 6.841, 22.034], [6.982, 8.004, 23.719], [1.728, 7.958, 25.673], [6.981, 0.228, 23.916], [1.729, 10.399, 25.732], [5.278, 0.274, 20.33], [10.477, 4.004, 25.308], [3.481, 9.678, 20.121], [3.574, 1.746, 20.073], [8.727, 6.798, 22.054], [8.73, 1.341, 24.207], [10.476, 5.476, 23.918], [0.015, 4.666, 17.13], [6.798, 0.204, 14.201], [0.316, 3.907, 12.702], [7.058, 6.888, 20.12], [0.189, 6.917, 16.985], [4.543, 7.381, 14.13], [7.463, 3.476, 15.25], [6.961, 3.916, 17.575], [5.386, 5.608, 18.295], [9.587, 8.877, 15.875], [0.011, 0.5, 16.728], [5.136, 3.171, 16.639], [2.56, 0.891, 14.021], [4.932, 10.432, 18.148], [8.004, 7.176, 11.781], [8.516, 8.066, 17.833], [6.024, 8.088, 17.473], [10.423, 6.863, 19.971], [3.07, 8.971, 17.988], [9.029, 2.633, 17.009], [9.211, 5.25, 13.011], [5.51, 4.08, 14.498], [6.976, 1.622, 19.973], [9.964, 0.563, 12.172], [3.64, 4.454, 20.134], [3.248, 2.557, 17.691], [8.887, 9.322, 21.556], [1.216, 1.887, 12.766], [1.596, 7.954, 11.964], [3.072, 9.157, 13.711]]}, "structure_after_r2SCAN": {"cell_angstrom": [10.5, 10.5, 31.0], "elements": "O O O O O O Si O O O O O Si Si O O Si O O Si O O Si Si O O O Si O Si Si O O O O O Si O O O Si O O Si Si Si O Si Si Si Si Si O O Si Si O O O O O Si O O Si O O O O O O O Hf O Hf Hf O Hf Hf Hf O Hf O O O O O O O Hf Hf O Hf Hf O O O O Hf O O O Hf O O O O Hf O O O O O Hf O O O Hf Hf Hf O Hf O O O Hf Hf O O O O O O O O O O Hf Hf O O O Hf O Pm Pm Sm O O Pm O Sm O O Pm O Sm O O Pm O O Sm O O Sm O Sm O Pm O O O O", "tags": "110111010000111101000011111101010110011010100010111110011111100110000001211121212222122121212111212211212112111221112111122221221122122221211122111111111111111111111111111111", "positions_angstrom": [[7.589, 4.459, 11.126], [7.469, 9.725, 16.708], [5.738, 10.232, 6.379], [6.304, 8.316, 13.399], [6.356, 4.958, 16.058], [4.338, 0.879, 10.822], [6.43, 6.566, 7.608], [1.522, 8.224, 16.45], [1.25, 0.537, 7.492], [0.655, 1.933, 5.372], [3.642, 8.702, 6.818], [6.142, 5.999, 9.129], [3.599, 4.746, 12.06], [5.127, 6.845, 10.117], [10.056, 1.332, 9.162], [5.19, 9.053, 15.668], [0.728, 7.141, 8.008], [4.486, 3.34, 11.93], [9.621, 7.134, 5.462], [8.644, 1.46, 8.347], [10.139, 5.967, 7.766], [3.02, 0.403, 5.699], [5.554, 5.898, 17.092], [8.939, 2.013, 15.302], [7.782, 9.769, 12.143], [9.235, 2.465, 11.656], [0.044, 9.516, 10.753], [0.484, 7.203, 15.718], [0.461, 9.756, 5.267], [7.049, 8.33, 11.947], [0.999, 1.764, 8.529], [2.1, 4.581, 11.632], [2.16, 6.698, 7.356], [1.034, 7.39, 9.54], [6.666, 2.022, 11.678], [4.944, 6.432, 6.893], [1.363, 0.512, 5.876], [7.798, 2.451, 9.34], [0.786, 9.53, 13.785], [7.773, 0.113, 8.121], [3.273, 0.482, 9.663], [8.379, 9.39, 5.95], [4.912, 1.263, 13.415], [7.14, 9.61, 7.007], [4.124, 10.233, 6.757], [3.674, 7.267, 7.528], [3.763, 5.009, 13.684], [10.28, 2.947, 6.357], [1.318, 8.626, 10.524], [1.654, 8.211, 13.413], [6.095, 8.978, 16.999], [7.858, 2.887, 10.913], [9.122, 0.542, 14.643], [0.056, 8.493, 7.413], [9.87, 8.713, 5.96], [5.075, 1.833, 11.871], [1.09, 6.901, 14.24], [2.563, 9.601, 10.06], [4.454, 5.933, 11.289], [10.062, 3.112, 14.951], [6.493, 5.391, 13.338], [9.252, 5.818, 6.41], [8.962, 2.128, 6.895], [5.87, 8.126, 10.808], [7.829, 5.5, 12.407], [9.746, 4.379, 5.766], [3.961, 7.389, 9.123], [6.796, 8.162, 7.671], [7.65, 5.815, 6.815], [4.055, 0.388, 8.25], [0.745, 3.134, 7.672], [2.204, 1.733, 9.586], [5.314, 5.661, 24.137], [8.643, 4.685, 18.14], [3.629, 2.201, 21.593], [8.821, 4.607, 20.231], [5.314, 1.777, 25.61], [7.118, 7.377, 21.532], [3.564, 3.073, 25.24], [1.921, -0.335, 20.265], [1.814, 1.778, 25.612], [7.065, 8.324, 25.238], [10.564, -0.706, 23.852], [7.064, 1.823, 23.656], [9.643, 9.009, 18.661], [5.317, 7.029, 25.608], [5.314, 9.47, 25.662], [7.067, 8.711, 19.959], [3.562, 1.822, 23.655], [1.856, 4.578, 20.027], [3.564, 8.324, 25.238], [8.763, 0.645, 21.985], [7.062, 3.073, 25.24], [10.549, 2.088, 21.52], [4.172, 6.503, 16.54], [8.8, 3.177, 21.739], [3.564, -0.705, 23.848], [5.335, 8.42, 21.737], [8.812, 5.66, 24.138], [10.568, 7.074, 23.651], [1.946, -0.42, 18.291], [10.49, 3.436, 19.865], [10.564, 8.321, 25.239], [1.788, 3.222, 21.607], [3.565, 4.546, 23.851], [10.551, 0.613, 20.118], [5.337, 0.662, 21.958], [1.814, 5.659, 24.136], [1.894, 0.762, 22.014], [2.027, 3.707, 18.202], [1.505, 8.472, 21.338], [8.815, 7.028, 25.609], [8.814, 9.47, 25.667], [7.098, 2.002, 21.534], [3.129, 6.319, 19.74], [7.055, 3.373, 19.89], [10.565, 1.821, 23.658], [8.742, -0.55, 20.172], [10.564, 7.101, 21.571], [3.462, 7.321, 21.482], [1.763, 1.169, 16.063], [5.315, 0.41, 24.137], [3.565, 7.073, 23.653], [1.814, 4.219, 25.663], [5.314, 4.219, 25.664], [5.484, 4.657, 20.376], [1.814, 0.41, 24.14], [8.816, 1.779, 25.613], [5.449, 3.202, 21.865], [5.175, 5.957, 21.902], [8.81, 4.219, 25.666], [7.063, 4.546, 23.85], [1.82, 5.932, 21.976], [7.068, 7.074, 23.652], [1.814, 7.028, 25.607], [7.067, -0.702, 23.85], [1.815, 9.469, 25.665], [5.387, -0.624, 20.287], [10.563, 3.073, 25.242], [3.566, 8.869, 20.13], [3.626, 0.953, 19.972], [8.852, 5.879, 22.01], [8.816, 0.411, 24.141], [10.562, 4.546, 23.852], [0.044, 3.753, 17.158], [6.796, -0.164, 14.348], [0.353, 3.761, 12.744], [7.175, 5.996, 20.115], [0.213, 5.928, 16.662], [4.711, 7.073, 14.24], [7.374, 2.392, 15.077], [6.924, 3.101, 17.443], [5.424, 4.937, 18.371], [9.586, 8.036, 15.847], [-0.002, -0.406, 16.671], [4.967, 2.424, 16.531], [2.588, 0.529, 14.09], [5.097, 9.486, 18.198], [7.976, 7.021, 11.797], [8.805, 7.068, 17.775], [6.451, 7.316, 17.356], [10.467, 6.029, 19.861], [3.135, 8.037, 17.95], [9.064, 1.879, 16.965], [9.187, 5.122, 13.124], [5.543, 3.593, 14.334], [7.08, 0.722, 19.916], [9.909, 0.324, 12.304], [3.721, 3.698, 20.16], [3.197, 1.778, 17.685], [8.993, 8.422, 21.503], [1.251, 1.642, 12.88], [1.744, 7.821, 11.87], [3.152, 8.652, 13.844]]}, "notes_on_the_results": {"known_limit": "Where our DFT code holds a lanthanide's 4f shell in the core, it uses pslibrary's PAW files with an added f projector. That projector was set by agreement with VASP, so a repeat in VASP isn't wholly independent. "}, "run_times": ["melt and quench of 2 cells with the learned potential PET-MAD, 64 runs (174 atoms): 3,325 to 5,804 s each on 4 vCPUs (AMD EPYC, Intel Xeon).", "r²SCAN relaxation in our DFT code, 128 runs (174 atoms): 193 to 1,130 s each on 16 vCPUs (AMD EPYC, Intel Xeon).", "HSE06 single point in our DFT code, 4 runs (174 atoms): 570 to 1,102 s each on 16 vCPUs (AMD EPYC, Intel Xeon)."]}